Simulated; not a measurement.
{"formula": "MgZnTe2", "space_group": "I-42d", "property": "point defect", "of": {"defect": "Li on Zn's site"}, "method": {"name": "r²SCAN+rVV10 supercell at one k-point, searched from several starting structures in PBEsol, corrected for its size, and set against HSE06's band edges", "program": "VASP 6.6.1, with our DFT code for the band edges and the permittivity, and pydefect 0.10.1 for the correction", "known_error": "Twenty-four acceptors' levels were 0.26 eV from measured ones on average, and mostly too deep, and localised holes were up to 0.8 eV too deep; formation energies were 0.5 eV off for Schottky and Frenkel pairs, nearly all in halides, and a like calculation of neutral oxygen vacancies was 0.8 eV off."}, "notes": ["Charges from +1 to −1 were calculated, in a supercell of 48 atoms whose images lie 11.7 Å apart. There, at one mean-value k-point, away from Γ, VASP relaxed eight defect structures with PBEsol, and then, with r²SCAN+rVV10, the best at each charge that the defect held. A relaxation stops, often at its first step in the second functional, once it is predicted to gain under 4 meV more in the first or 8 meV in the second, and that gain is counted. One that runs out of steps may have up to 50 meV left. The size correction (after Kumagai and Oba) uses a static permittivity of 8.6 to 8.7 by axis.", "The remaining notes are on the crystal's structure and ground state.", "The gap in r²SCAN+rVV10 is typically 20 to 30% too narrow, by our tests.", "With spin–orbit coupling a gap in r²SCAN+rVV10 is usually too narrow, so it needn't be nearer the real one than the gap without."], "caution": "Some of these results are doubtful; see the notes after them.", "values": {"host_band_gap_eV": 2.79, "stable_charges": [0, -1], "further_charges_may_be_stable": true, "transition_levels": [{"charges": "0/-1", "above_valence_band_eV": 0.24, "below_conduction_band_eV": 2.55}], "formation_energy_with_fermi_level_at_valence_band_top_eV": {"0": 1.11, "-1": 1.35}, "formation_energy_with_fermi_level_in_mid_gap_eV": -0.05, "growth_for_these_energies": {"favours_the_defect": "most", "chemical_potentials_from_elements_at_0_K_eV": {"Li": -1.72, "Zn": -0.98}, "in_equilibrium_with": ["the phases into which the crystal would decompose, in its place", "solid MgTe from the Materials Project", "solid ZnTe from the Materials Project", "solid Li₂Te from the Materials Project", "solid MgTe₂ from the Materials Project"]}, "unpaired_electrons": {"0": 1, "-1": 0}}, "structure": {"cell": {"a": 6.289, "c": 12.42}, "sites": [["Mg", "4a", 0, 0, 0], ["Zn", "4b", 0, 0, 0.5], ["Te", "8d", 0.2686, 0.25, 0.125]], "relaxed_in": "r²SCAN+rVV10", "starting_structure": "a calculated one from the Alexandria database"}, "ground_state": {"method": "r²SCAN+rVV10", "program": "our DFT code", "energy_above_hull_meV_per_atom": 16, "magnetic_order": "none"}, "notes_on_the_results": {"notes": ["Aligned by the mean electrostatic potential, HSE06's valence-band top lies 0.27 eV below r²SCAN+rVV10's, and its conduction-band bottom 0.09 eV above r²SCAN+rVV10's, whose gap is 2.43 eV with the supercell's settings. These values leave out spin–orbit coupling, which narrows the ground state's gap by 0.26 eV. Unless it is said below, a deep level stays put while those edges move, so its depth changes by that edge's shift.", "At the level (0/−1) the hole is localised on a pair of Te that were 4.34 Å apart, though it is at the point of spreading. Its energy is taken from the orbital that it empties, in the distorted cell with that orbital filled, since r²SCAN would spread it out, and moves with the valence-band top from r²SCAN to HSE06. In our tests holes that spread this far over their neighbours came out 0.2 to 0.3 eV too deep in a cell of the usual size. So this acceptor may really be shallow. It isn't known whether the defect can turn positive, since no starting structure put a second hole into the first one's distortion.", "At a charge of −1, it has 4 Te at 2.69 Å, where Zn had 4 Te at 2.65 Å. At a charge of 0 the defect has the localised hole. It is shared by two Te, which close from 4.34 to 4.03 Å and hold 35% and 22% of its orbital.", "These energies put the crystal 16 meV per atom above its competing phases of other formulas, which is within the functional's error, so it is taken as level with them, which narrows the chemical potentials' range or fixes them.", "The following capture's numbers are only for information, and aren't settled, since the carrier is loosely trapped, and in GaN such a one's emission came out 0.8 eV too low. At a charge of 0 the defect can capture an electron from the conduction-band bottom, which frees 2.55 eV. The atoms then move, by 5.3 amu^½ Å in mass-weighted distance, and give 0.29 eV to phonons, so the emission peaks at 2.26 eV. Of that relaxation, 0.07 eV is the correction for the cell's size, mostly for the ions' polarisation beyond it. The motion and its forces are only those within the cell. By the forces that set off that motion, the phonons' mean energy is 25 meV, and so the Huang–Rhys factor is 12. That makes the band 0.20 eV wide at half its height in the cold, and 0.30 eV at 300 K. The two states' parabolas cross 4.4 eV up, which is the classical barrier to capture without light. Any error in HSE06's gap passes into these energies.", "With the Fermi level less than 1.44 eV below the conduction-band bottom its energy is below zero, so it would form until it had pushed the Fermi level back.", "Only the nearest neighbours are listed, so longer bonds may be left out. HSE06 often makes so wide a gap too narrow, by a few tenths of an eV or, in the widest, by over 2 eV, so levels may lie further from one edge or both than is given, and one just inside the true gap may be missed. The edges' error also passes into the formation energies of charged states, and of those with a shallow or localised carrier."]}, "run_times": {"this_property": ["Our DFT code, r²SCAN single point, 2 runs (8 atoms): 8 s (36 k-points) and 10 s (147 k-points) on 4 vCPUs (AMD EPYC).", "Our DFT code, r²SCAN single point with band energies, 3 runs (8 atoms): from 8 s (36 k-points, bands at 3 k-points) to 14 s (36 k-points, bands at 39 k-points) on 4 vCPUs (AMD EPYC), summing to 34 s.", "Our DFT code, HSE06 single point with band energies (8 atoms, 75 k-points, bands at 3 k-points): 77 s on 16 vCPUs (AMD EPYC).", "Our DFT code, r²SCAN DFPT Γ-point phonons, permittivity and Born charges with their ground state (8 atoms, 75 k-points, further k-points of its own for the field's response): 46 s on 16 vCPUs (AMD EPYC).", "pydefect, finite-size charge corrections, 10 runs: 2 to 3 s each on 4 vCPUs (Intel Xeon), summing to 21 s.", "Its runs, timed or not, include those on the perfect crystal, and any on an element, but not those behind its hull of competing phases."]}}